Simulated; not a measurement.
{"formula": "BaSc2Te4", "space_group": "Pnma", "property": "doping limits", "method": {"name": "r²SCAN+rVV10 supercells of the charged native defects, at one k-point, corrected for their size, and set against HSE06's band edges", "program": "VASP 6.6.1, with our DFT code for the band edges and the permittivity, and pydefect 0.10.1 for the correction", "known_error": "Where two crystals' limits differed by 0.75 eV or more, the one with the lower value had reached the higher measured carrier density in 26 of 26 p-type pairs, mostly against three oxides, and 36 of 47 n-type ones, and in wide gaps the limits can be too hopeful by 0.7 eV or more."}, "notes": ["The limits are from vacancies of Ba, Sc and Te; interstitial Ba, Sc and Te; the antisites Te on Ba, Te on Sc, Ba on Te, Sc on Te, Sc on Ba and Ba on Sc. Of the sites of Te, only three were calculated. Net charges are in brackets, with any spin. With its electrons paired, each is taken at its usual charges, or, if it has none, at growing charges of both signs, up to one that is too great for it, and beyond 4 only as far as its ions' full charges lead. Unpaired electrons are tried where one of those states has a level for them. A listed state needn't be the defect's stable one anywhere in the gap, and at a high charge may include carriers that the host traps beside it. The supercell has 84 atoms, and its images lie 12.9 Å apart. There, at one mean-value k-point, away from Γ, VASP relaxed 113 defect structures with PBEsol, and then, with r²SCAN+rVV10, each defect's best at each charge that it held. A relaxation stops, often at its first step in the second functional, once it is predicted to gain under 4 meV more in the first or 8 meV in the second, and that gain is counted. One that runs out of steps may have up to 50 meV left. The size correction (after Kumagai and Oba) uses a static permittivity of 16 to 20 by axis.", "A limit is the Fermi level at which the first of these native defects costs nothing, and says nothing of whether a dopant dissolves or is shallow.", "The remaining notes are on the crystal's structure and ground state.", "Without spin–orbit coupling, a narrow gap in r²SCAN+rVV10 of a compound of Sb, Te, Hg or Tl can be too wide as well as too narrow.", "With spin–orbit coupling a gap in r²SCAN+rVV10 is usually too narrow, so it needn't be nearer the real one than the gap without."], "caution": "The crystal's structure or ground state is in some doubt; see the notes after the results.", "structure": {"cell": {"a": 13.349, "b": 4.284, "c": 15.595}, "sites": [["Ba", "4c", 0.2374, 0.25, 0.1718], ["Sc", "4c", 0.0561, 0.25, 0.3904], ["Sc", "4c", 0.0804, 0.25, 0.9035], ["Te", "4c", 0.0882, 0.25, 0.5738], ["Te", "4c", 0.297, 0.25, 0.8502], ["Te", "4c", 0.3781, 0.25, 0.5264], ["Te", "4c", 0.4716, 0.25, 0.2845]], "relaxed_in": "r²SCAN+rVV10", "starting_structure": "a calculated one from the Materials Project"}, "values": {"host_band_gap_eV": 1.04, "p_type_limit_above_valence_band_eV": -0.74, "n_type_limit_below_conduction_band_eV": -0.58, "growth_for_these_limits": "the best for each doping"}, "ground_state": {"method": "r²SCAN+rVV10", "program": "our DFT code", "energy_above_hull_meV_per_atom": 0, "magnetic_order": "none"}, "notes_on_the_results": {"notes": ["Aligned by the mean electrostatic potential, HSE06's valence-band top lies 0.18 eV below r²SCAN+rVV10's, and its conduction-band bottom 0.20 eV above r²SCAN+rVV10's, whose gap is 0.65 eV with the supercell's settings. These values leave out spin–orbit coupling, which narrows the ground state's gap by 0.22 eV. The chemical potentials are bounded by the crystal's competing phases, calculated in our DFT code with r²SCAN+rVV10 at 0 K. Any lower form of its own formula is ignored.", "p-type limit: −0.74 eV, counted from the valence-band top into the gap, and so inside the band. Only with the Fermi level there would Te on Sc (+) and interstitial Sc (3+) cost nothing. This is in the growth that favours p-type doping most, with chemical potentials, counted from the elements at 0 K, of −4.04 eV for Ba, −3.43 eV for Sc and −0.19 eV for Te, in equilibrium with solid BaTe from the Materials Project.", "In that growth, with the Fermi level at the valence-band top, the formation energies, in the order in which the donors would pin it, are 0.74 eV for Te on Sc (+), 2.22 eV for interstitial Sc (3+), 1.64 eV for the Te vacancy (2+), 2.07 eV for Te on Ba (2+), 5.21 eV for Sc on Te (5+), 1.07 eV for Sc on Ba (+), 4.45 eV for Ba on Te (4+), 5.00 eV for Sc on Te (4+, spin 1/2), 2.54 eV for interstitial Sc (2+, spin 1/2), 4.87 eV for Sc on Te (3+, spin 1), 5.01 eV for Ba on Te (3+, spin 1/2), 3.91 eV for interstitial Ba (2+), 5.39 eV for Sc on Te (2+, spin 3/2), 6.00 eV for Ba on Te (2+) and 6.12 eV for Sc on Te (+, spin 1). Where a defect costs more at a greater charge, by these energies it never takes that charge with the Fermi level in the gap. Te on Sc (+) has 6 Te at 2.94 to 3.11 Å, where Sc had 6 Te at 2.91 to 3.01 Å.", "n-type limit: −0.58 eV, counted from the conduction-band bottom into the gap, and so inside the band. Only with the Fermi level there would the Ba vacancy (2−) cost nothing. This is in the growth that favours n-type doping most, with chemical potentials, counted from the elements at 0 K, of −2.42 eV for Ba, −1.01 eV for Sc and −1.81 eV for Te, in equilibrium with solid BaTe from the Materials Project and solid Sc₅Te₆ (structure by analogy). The limit depends on how stable solid Sc₅Te₆ really is, for which only a predicted structure was used.", "In that growth, with the Fermi level at the conduction-band bottom, the formation energies, in the order in which the acceptors would pin it, are 1.17 eV for the Ba vacancy (2−), 2.35 eV for the Sc vacancy (3−), 4.69 eV for Te on Ba (4−), 4.20 eV for Te on Ba (3−, spin 1/2), 1.57 eV for Ba on Sc (−), 3.14 eV for the Sc vacancy (2−, spin 1/2), 3.55 eV for interstitial Te (2−), 3.75 eV for Te on Ba (2−), 5.78 eV for Te on Sc (3−), 4.31 eV for Te on Ba (−, spin 1/2) and 5.43 eV for Te on Sc (−). Where a defect costs more at a greater charge, by these energies it never takes that charge with the Fermi level in the gap. Around the Ba vacancy (2−), its 8 nearest Te (at first 3.48 to 3.61 Å away) move by under 0.05 Å on average, and its nearest Sc (at first 4.18 Å away) moves about 0.1 Å inwards.", "Te on Ba (4+), Te on Ba (+), Te on Ba (3+), Te on Sc (3+) and Te on Sc (2+) are left out, since each doesn't hold that charge here, and takes electrons from the valence band or from distant atoms. The Te vacancy (2−), the Te vacancy (−), interstitial Te (−), Te on Sc (5−), Te on Sc (2−), Te on Sc (4−), Ba on Te (2−), Ba on Te (−) and Sc on Te (−) are left out, since each doesn't hold that charge here, and gives electrons to the conduction band or to distant atoms. Whether a defect holds a charge was tested only in PBEsol or r²SCAN, so a state that is left out might be held with the Fermi level between r²SCAN's band edge and HSE06's. Both limits lie beyond r²SCAN's own band edges, so such a state could pin the Fermi level sooner. One of the runs for Sc on Te (3+, spin 1) gave no usable energy, so a cheaper form may have been missed. A hole or an electron in a wide orbital that is made of a band's own states is taken to move with that band's edge from r²SCAN to HSE06. The formation energies above include that change, which is 0.41 eV for Ba on Te (2+), 0.20 eV for Ba on Te (3+, spin 1/2) and 0.18 eV for the Sc vacancy (2−, spin 1/2). Far inside a band, a charge state that wasn't calculated can form first. So may one that the defect doesn't hold at the band's edge. Such a limit can therefore be too hopeful, by up to about 1 eV.", "The remaining notes are on the crystal's structure and ground state.", "The ground state's band edges weren't searched for again with spin–orbit coupling, so its gap with that may be too wide."]}, "run_times": {"this_property": ["Our DFT code, r²SCAN single point, 2 runs (28 atoms): 23 s (12 k-points) and 91 s (60 k-points) on 4 vCPUs (Intel Xeon).", "Our DFT code, r²SCAN single point with band energies (28 atoms, 24 k-points, bands at 63 k-points): 4 s on one H100 GPU.", "Our DFT code, r²SCAN single point with band energies (28 atoms, 24 k-points, bands at 4 k-points): 67 s on 4 vCPUs (Intel Xeon Platinum 8375C).", "Our DFT code, HSE06 single point with band energies (28 atoms, 10 k-points, bands at 1 k-point): 4.8 min on 32 vCPUs (AMD EPYC).", "Our DFT code, r²SCAN single point with band energies (28 atoms, 24 k-points, bands at 4 k-points): 16 s on 16 vCPUs (AMD EPYC).", "Our DFT code, r²SCAN DFPT Γ-point phonons, permittivity and Born charges with their ground state (28 atoms, 60 k-points, further k-points of its own for the field's response): 9.6 min on 16 vCPUs (AMD EPYC).", "pydefect, finite-size charge corrections, 141 runs: 2 to 4 s each on 4 vCPUs, summing to 5.6 min.", "Its runs, timed or not, include those on the perfect crystal, and any on an element, but not those behind its hull of competing phases."]}}